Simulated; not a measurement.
{"formula": "Tl2TeI6", "space_group": "P2_1/c", "property": "the gap's shift by zero-point motion and by warming, and its slope", "method": {"name": "the gap with temperature, starting from the crystal as relaxed in r²SCAN+rVV10", "program": "VASP 6.6.1; our DFT code; the learned potential PET-OMAD", "settings": {"functional": "r2SCAN"}, "run_in": "r²SCAN", "in_general": "Second-order perturbation theory (Allen, Heine and Cardona, non-adiabatic) shifts the ground state's band edges by PBEsol's or r²SCAN's harmonic phonons, corrected for long polar waves. Thermal expansion comes from a learned potential, which relaxes the crystal itself, and its effect from the ground state's method. Anharmonicity, spin–orbit coupling and excitons are omitted. PBE's zero-point shifts mostly lie within 25% of measured ones (Miglio and others, 2020), and slopes are usually too gentle. A run that names no functional takes r²SCAN where the tool allows that for the crystal, and otherwise PBEsol. In our tests on 15 crystals, r²SCAN's zero-point shifts were 40% over measured ones at the median. PBEsol's shifts are ABINIT's or Quantum ESPRESSO 7.5's, with our own pseudopotentials. r²SCAN's are VASP's, from displaced supercells. Our scripts join the sums and work out α, the expansion, supercells' force constants and, outside ABINIT, the longest waves."}, "values": {"zero-point_shift_of_the_gap_with_r²SCAN's_phonons_in_meV": null, "shift_of_the_gap_at_300_K_from_the_static_crystal's_with_r²SCAN's_phonons_in_meV": null, "change_of_the_gap_with_temperature_near_300_K_with_r²SCAN's_phonons_in_meV/K": null, "change_of_the_gap_with_temperature_near_300_K_at_a_fixed_lattice_with_r²SCAN's_phonons_in_meV/K": -1.216, "zero-point_shift_of_the_gap_at_a_fixed_lattice_with_r²SCAN's_phonons_in_meV": -114, "shift_of_the_gap_at_300_K_at_a_fixed_lattice_with_r²SCAN's_phonons_in_meV": -417, "band_gap_at_300_K_with_r²SCAN's_phonons_in_eV": null, "Fröhlich_coupling_α_of_the_more_strongly_coupled_carrier_with_r²SCAN's_phonons": 2.9}, "structure": {"cell": {"a": 7.682, "b": 8.34, "c": 13.541, "beta": 123.75}, "sites": [["Tl", "4e", 0.2903, 0.096, 0.753], ["Te", "2a", 0, 0, 0], ["I", "4e", 0.1619, 0.0061, 0.2553], ["I", "4e", 0.2266, 0.6947, 0.0394], ["I", "4e", 0.3616, 0.1917, 0.0443]], "relaxed_in": "r²SCAN+rVV10", "starting_structure": "a measured one from the Crystallography Open Database"}, "notes_on_the_results": {"notes": ["The gap with temperature, by the non-adiabatic theory of Allen, Heine and Cardona in VASP, with r²SCAN's electrons and harmonic phonons in the ground state's own cell. Between the ground state's band edges this calculation has a gap of 1.70 eV.", "At a fixed lattice, zero-point motion moves the valence edge (at a point near k = (0.08, 0.19, −0.26)) by +49 meV and the conduction edge (at the zone-boundary point k = (0.5, 0, 0)) by −65, and so the gap by −114. At 300 K these are +154, −263 and −417 meV.", "For comparison, the long-range field of polar phonons alone would bind a hole by 31 meV (α = 2.9, with ⟨√m⟩² = 0.98 electron masses), and an electron by 29 meV (α = 2.7, with ⟨√m⟩² = 0.83 electron masses). That is Fröhlich's αħω, with ε∞ = 6.8, ε₀ = 14.6 and a mean polar phonon of 11 meV. The Born charges and ε∞ are by perturbation theory in our DFT code, with r²SCAN.", "The phonons' mean energy is 8 meV. The atoms' root mean square displacements along one axis at 0 and 300 K are, in pm: Te 4.2 and 14.7; I 5.1 and 18.0; Tl 5.3 and 22.3.", "The thermal expansion is left out, since in the learned potential PET-OMAD, which relaxes the structure in place of DFT, some modes change so steeply with strain that the approximation fails by 300 K, as it does near a soft mode or in a very anharmonic crystal. Taken at face value it gives a mean linear coefficient of 63.5 × 10⁻⁶/K.", "Without the expansion there are no totals. At a fixed lattice, the gap changes by −1.216 meV/K near 300 K.", "The phonons were calculated in one supercell, of 72 atoms and with one wave vector for its electrons, and interpolated to a mesh of 12×10×6, with a correction for longer polar waves. Halving that mesh moves the shifts at 0 and 300 K by 23 and 1 meV, and the slope by 0.10 meV/K. The sum's broadening, of 20 meV, makes the polar phonons' part of the slope a tenth or two too steep. The valence edge's shift was taken 0.07 Å⁻¹ from it, at the nearest point that the sums' meshes hold, which makes it less sure. Tl moves so far that anharmonicity, which is left out, probably matters at 300 K. Spin–orbit coupling is left out, which with Te, I and Tl can change an edge and its shift."]}, "run_times": {"this_calculation": ["Our DFT code, r²SCAN single point (18 atoms, 24 k-points): 25 s on 4 vCPUs (AMD EPYC).", "Our DFT code, r²SCAN DFPT permittivity and Born charges with their ground state (18 atoms, 24 k-points, further k-points of its own for the field's response): 72 s on 16 vCPUs (Intel Xeon).", "The learned potential PET-OMAD, relaxation, and quasi-harmonic phonons in supercells (18-atom unit cell): 1.8 min on 16 vCPUs (AMD EPYC).", "Our DFT code, r²SCAN+rVV10 single point with band energies (18 atoms, 18 k-points, bands at 1 k-point): 13 s on 4 vCPUs (AMD EPYC).", "Our DFT code, r²SCAN+rVV10 single point with band energies, 3 runs (18 atoms, 18 k-points, bands at 15 k-points): 8 to 14 s each on 16 vCPUs, summing to 30 s."]}}